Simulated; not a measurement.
{"series": "A molecule breaks one of a surface atom's bonds (the etchant: HF; the proton's relay: NH₃; the surface: β-Si₃N₄(0001) with 6.0 NH₂ and 6.0 NH per nm²; the site: 1; the atom's end groups: (NH₂); the atom's bonds to the solid: 3; the kind of bond: one to the solid)", "what_changes": "the bond", "about": "These values are gathered from the members' own records, and the series may have further members that aren't given here. A pair of members is compared in the methods that have both. The methods disagree on it if two put it in opposite orders, each by more than any stated margin, and it's otherwise too close to tell if one is within that margin. Signs are counted likewise. A percentage is null where the mean size is within the margin. Agreement between methods doesn't show that they're right.", "quantities": [{"quantity": "the barrier from the lowest earlier minimum on the surface to the saddle, in eV", "methods_and_checks": ["Plane-wave PAW DFT on slabs in the DFT code, with no zero-point terms. A learned potential proposed the structures, r²SCAN+rVV10 converged them, and any other method is a single point on those. Where 17 saddles from the same search were set against experiments, mostly for small molecules on silicon and metals, r²SCAN+rVV10's energy from the gas was off by 0.38 eV on average (70% of their mean size), and too low in 16. Against seven measured activation energies of eliminations from silanes, halodisilanes and germanes in the gas, r²SCAN+rVV10 with zero-point terms was off by 0.18 eV on average (8%), and missed our mark on the changes between like reactions (0.28 eV off, or about 100% of their mean size). On those molecules ωB97M-V (7%) and CCSD(T) (5%) met our marks. The highest step of one atom's removal didn't predict the measured activation energies of eight whole etches of Si and SiO₂, and missed our mark. Three of those, all by halogens or their atoms, had a stage for which no path to a stable product was found, and the other five were off by 0.8 eV on average (about 80%). RPBE has no dispersion term, so can put a state that dispersion binds, as it does a large adsorbed molecule, far too high. The methods' agreement is therefore also counted without it. A value “on a cluster” is a hybrid's on the slab, corrected to the named method on a cluster that is cut from it, and so isn't independent of that hybrid's."], "members": [{"member": "to *N (a back bond)", "note": "Its own record lists a doubt.", "r²SCAN+rVV10": 1.69, "CCSD(T) on a cluster": 1.78, "HSE06-D3(BJ)": 1.85, "rev-vdW-DF2": 1.67, "RPBE": 2.03, "ωB97M-V": 1.68}, {"member": "to *NH (a back bond)", "note": "Its own record lists a doubt. The bond may stay as a dative one, so this is an addition across it.", "r²SCAN+rVV10": 1.47, "CCSD(T) on a cluster": 1.68, "HSE06-D3(BJ)": 1.61, "rev-vdW-DF2": 1.49, "RPBE": 1.81, "ωB97M-V": 1.61}], "agreement": {"margin": 0.03, "all methods but CCSD(T) on a cluster and RPBE": {"on_each_member's_sign": {"agree": 2, "disagree": 0}, "on_each_pair's_order": {"agree": 1, "disagree": 0}}, "all methods": {"on_each_member's_sign": {"agree": 2, "disagree": 0}, "on_each_pair's_order": {"agree": 1, "disagree": 0}}, "HSE06-D3(BJ) against r²SCAN+rVV10": {"on_each_member's_sign": {"agree": 2, "disagree": 0}, "on_each_pair's_order": {"agree": 1, "disagree": 0}, "mean_difference": 0.15, "mean_absolute_difference_as_percent_of_the_mean_size": 9.5, "mean_absolute_difference_in_changes_between_members_as_percent_of_their_mean_size": 9.1}, "rev-vdW-DF2 against r²SCAN+rVV10": {"on_each_member's_sign": {"agree": 2, "disagree": 0}, "on_each_pair's_order": {"agree": 1, "disagree": 0}, "mean_difference": 0.0, "mean_absolute_difference_as_percent_of_the_mean_size": 1.3, "mean_absolute_difference_in_changes_between_members_as_percent_of_their_mean_size": 18.2}, "ωB97M-V against r²SCAN+rVV10": {"on_each_member's_sign": {"agree": 2, "disagree": 0}, "on_each_pair's_order": {"agree": 1, "disagree": 0}, "mean_difference": 0.065, "mean_absolute_difference_as_percent_of_the_mean_size": 4.7, "mean_absolute_difference_in_changes_between_members_as_percent_of_their_mean_size": 68.2}, "CCSD(T) on a cluster against r²SCAN+rVV10": {"on_each_member's_sign": {"agree": 2, "disagree": 0}, "on_each_pair's_order": {"agree": 1, "disagree": 0}, "mean_difference": 0.15, "mean_absolute_difference_as_percent_of_the_mean_size": 9.5, "mean_absolute_difference_in_changes_between_members_as_percent_of_their_mean_size": 54.5}, "RPBE against r²SCAN+rVV10": {"on_each_member's_sign": {"agree": 2, "disagree": 0}, "on_each_pair's_order": {"agree": 1, "disagree": 0}, "mean_difference": 0.34, "mean_absolute_difference_as_percent_of_the_mean_size": 21.5, "mean_absolute_difference_in_changes_between_members_as_percent_of_their_mean_size": 0.0}}}, {"quantity": "the largest rise on the whole way from the reactants to the products, any desorption included, in eV", "methods_and_checks": ["Plane-wave PAW DFT on slabs in the DFT code, with no zero-point terms. A learned potential proposed the structures, r²SCAN+rVV10 converged them, and any other method is a single point on those. Where 17 saddles from the same search were set against experiments, mostly for small molecules on silicon and metals, r²SCAN+rVV10's energy from the gas was off by 0.38 eV on average (70% of their mean size), and too low in 16. Against seven measured activation energies of eliminations from silanes, halodisilanes and germanes in the gas, r²SCAN+rVV10 with zero-point terms was off by 0.18 eV on average (8%), and missed our mark on the changes between like reactions (0.28 eV off, or about 100% of their mean size). On those molecules ωB97M-V (7%) and CCSD(T) (5%) met our marks. The highest step of one atom's removal didn't predict the measured activation energies of eight whole etches of Si and SiO₂, and missed our mark. Three of those, all by halogens or their atoms, had a stage for which no path to a stable product was found, and the other five were off by 0.8 eV on average (about 80%). RPBE has no dispersion term, so can put a state that dispersion binds, as it does a large adsorbed molecule, far too high. The methods' agreement is therefore also counted without it. A value “on a cluster” is a hybrid's on the slab, corrected to the named method on a cluster that is cut from it, and so isn't independent of that hybrid's."], "members": [{"member": "to *N (a back bond)", "note": "Its own record lists a doubt. It includes the relay's own desorption. In r²SCAN+rVV10 its surface after the step lies 0.96 eV above the lowest product found, so a better way to the gas may need up to that much less.", "r²SCAN+rVV10": 1.78, "CCSD(T) on a cluster": 1.78, "HSE06-D3(BJ)": 1.88, "rev-vdW-DF2": 1.91, "RPBE": 2.05, "ωB97M-V": 1.71}, {"member": "to *NH (a back bond)", "note": "Its own record lists a doubt. The bond may stay as a dative one, so this is an addition across it.", "r²SCAN+rVV10": 1.47, "CCSD(T) on a cluster": 1.68, "HSE06-D3(BJ)": 1.61, "rev-vdW-DF2": 1.49, "RPBE": 1.81, "ωB97M-V": 1.61}], "agreement": {"margin": 0.03, "all methods but CCSD(T) on a cluster and RPBE": {"on_each_member's_sign": {"agree": 2, "disagree": 0}, "on_each_pair's_order": {"agree": 1, "disagree": 0}}, "all methods": {"on_each_member's_sign": {"agree": 2, "disagree": 0}, "on_each_pair's_order": {"agree": 1, "disagree": 0}}, "HSE06-D3(BJ) against r²SCAN+rVV10": {"on_each_member's_sign": {"agree": 2, "disagree": 0}, "on_each_pair's_order": {"agree": 1, "disagree": 0}, "mean_difference": 0.12, "mean_absolute_difference_as_percent_of_the_mean_size": 7.4, "mean_absolute_difference_in_changes_between_members_as_percent_of_their_mean_size": 12.9}, "rev-vdW-DF2 against r²SCAN+rVV10": {"on_each_member's_sign": {"agree": 2, "disagree": 0}, "on_each_pair's_order": {"agree": 1, "disagree": 0}, "mean_difference": 0.075, "mean_absolute_difference_as_percent_of_the_mean_size": 4.6, "mean_absolute_difference_in_changes_between_members_as_percent_of_their_mean_size": 35.5}, "ωB97M-V against r²SCAN+rVV10": {"on_each_member's_sign": {"agree": 2, "disagree": 0}, "on_each_pair's_order": {"agree": 1, "disagree": 0}, "mean_difference": 0.035, "mean_absolute_difference_as_percent_of_the_mean_size": 6.5, "mean_absolute_difference_in_changes_between_members_as_percent_of_their_mean_size": 67.7}, "CCSD(T) on a cluster against r²SCAN+rVV10": {"on_each_member's_sign": {"agree": 2, "disagree": 0}, "on_each_pair's_order": {"agree": 1, "disagree": 0}, "mean_difference": 0.105, "mean_absolute_difference_as_percent_of_the_mean_size": 6.5, "mean_absolute_difference_in_changes_between_members_as_percent_of_their_mean_size": 67.7}, "RPBE against r²SCAN+rVV10": {"on_each_member's_sign": {"agree": 2, "disagree": 0}, "on_each_pair's_order": {"agree": 1, "disagree": 0}, "mean_difference": 0.305, "mean_absolute_difference_as_percent_of_the_mean_size": 18.8, "mean_absolute_difference_in_changes_between_members_as_percent_of_their_mean_size": 22.6}}}, {"quantity": "the saddle's energy from the gas, in eV", "methods_and_checks": ["Plane-wave PAW DFT on slabs in the DFT code, with no zero-point terms. A learned potential proposed the structures, r²SCAN+rVV10 converged them, and any other method is a single point on those. Where 17 saddles from the same search were set against experiments, mostly for small molecules on silicon and metals, r²SCAN+rVV10's energy from the gas was off by 0.38 eV on average (70% of their mean size), and too low in 16. Against seven measured activation energies of eliminations from silanes, halodisilanes and germanes in the gas, r²SCAN+rVV10 with zero-point terms was off by 0.18 eV on average (8%), and missed our mark on the changes between like reactions (0.28 eV off, or about 100% of their mean size). On those molecules ωB97M-V (7%) and CCSD(T) (5%) met our marks. The highest step of one atom's removal didn't predict the measured activation energies of eight whole etches of Si and SiO₂, and missed our mark. Three of those, all by halogens or their atoms, had a stage for which no path to a stable product was found, and the other five were off by 0.8 eV on average (about 80%). RPBE has no dispersion term, so can put a state that dispersion binds, as it does a large adsorbed molecule, far too high. The methods' agreement is therefore also counted without it. A value “on a cluster” is a hybrid's on the slab, corrected to the named method on a cluster that is cut from it, and so isn't independent of that hybrid's."], "members": [{"member": "to *N (a back bond)", "note": "Its own record lists a doubt.", "r²SCAN+rVV10": 0.46, "CCSD(T) on a cluster": 0.76, "HSE06-D3(BJ)": 0.68, "rev-vdW-DF2": 0.51, "RPBE": 1.37, "ωB97M-V": 0.61}, {"member": "to *NH (a back bond)", "note": "Its own record lists a doubt. The bond may stay as a dative one, so this is an addition across it.", "r²SCAN+rVV10": 0.22, "CCSD(T) on a cluster": 0.62, "HSE06-D3(BJ)": 0.42, "rev-vdW-DF2": 0.32, "RPBE": 1.18, "ωB97M-V": 0.5}], "agreement": {"margin": 0.03, "all methods but CCSD(T) on a cluster and RPBE": {"on_each_member's_sign": {"agree": 2, "disagree": 0}, "on_each_pair's_order": {"agree": 1, "disagree": 0}}, "all methods": {"on_each_member's_sign": {"agree": 2, "disagree": 0}, "on_each_pair's_order": {"agree": 1, "disagree": 0}}, "HSE06-D3(BJ) against r²SCAN+rVV10": {"on_each_member's_sign": {"agree": 2, "disagree": 0}, "on_each_pair's_order": {"agree": 1, "disagree": 0}, "mean_difference": 0.21, "mean_absolute_difference_as_percent_of_the_mean_size": 61.8, "mean_absolute_difference_in_changes_between_members_as_percent_of_their_mean_size": 8.3}, "rev-vdW-DF2 against r²SCAN+rVV10": {"on_each_member's_sign": {"agree": 2, "disagree": 0}, "on_each_pair's_order": {"agree": 1, "disagree": 0}, "mean_difference": 0.075, "mean_absolute_difference_as_percent_of_the_mean_size": 22.1, "mean_absolute_difference_in_changes_between_members_as_percent_of_their_mean_size": 20.8}, "ωB97M-V against r²SCAN+rVV10": {"on_each_member's_sign": {"agree": 2, "disagree": 0}, "on_each_pair's_order": {"agree": 1, "disagree": 0}, "mean_difference": 0.215, "mean_absolute_difference_as_percent_of_the_mean_size": 63.2, "mean_absolute_difference_in_changes_between_members_as_percent_of_their_mean_size": 54.2}, "CCSD(T) on a cluster against r²SCAN+rVV10": {"on_each_member's_sign": {"agree": 2, "disagree": 0}, "on_each_pair's_order": {"agree": 1, "disagree": 0}, "mean_difference": 0.35, "mean_absolute_difference_as_percent_of_the_mean_size": 102.9, "mean_absolute_difference_in_changes_between_members_as_percent_of_their_mean_size": 41.7}, "RPBE against r²SCAN+rVV10": {"on_each_member's_sign": {"agree": 2, "disagree": 0}, "on_each_pair's_order": {"agree": 1, "disagree": 0}, "mean_difference": 0.935, "mean_absolute_difference_as_percent_of_the_mean_size": 275.0, "mean_absolute_difference_in_changes_between_members_as_percent_of_their_mean_size": 20.8}}}, {"quantity": "the adsorption energy, in eV", "methods_and_checks": ["Plane-wave PAW DFT on slabs in the DFT code, with no zero-point terms. A learned potential proposed the structures, r²SCAN+rVV10 converged them, and any other method is a single point on those. Where 17 saddles from the same search were set against experiments, mostly for small molecules on silicon and metals, r²SCAN+rVV10's energy from the gas was off by 0.38 eV on average (70% of their mean size), and too low in 16. Against seven measured activation energies of eliminations from silanes, halodisilanes and germanes in the gas, r²SCAN+rVV10 with zero-point terms was off by 0.18 eV on average (8%), and missed our mark on the changes between like reactions (0.28 eV off, or about 100% of their mean size). On those molecules ωB97M-V (7%) and CCSD(T) (5%) met our marks. The highest step of one atom's removal didn't predict the measured activation energies of eight whole etches of Si and SiO₂, and missed our mark. Three of those, all by halogens or their atoms, had a stage for which no path to a stable product was found, and the other five were off by 0.8 eV on average (about 80%). RPBE has no dispersion term, so can put a state that dispersion binds, as it does a large adsorbed molecule, far too high. The methods' agreement is therefore also counted without it. A value “on a cluster” is a hybrid's on the slab, corrected to the named method on a cluster that is cut from it, and so isn't independent of that hybrid's."], "members": [{"member": "to *N (a back bond)", "note": "Its own record lists a doubt.", "r²SCAN+rVV10": -1.23, "CCSD(T) on a cluster": -1.02, "HSE06-D3(BJ)": -1.17, "rev-vdW-DF2": -1.15, "RPBE": -0.65, "ωB97M-V": -1.07}, {"member": "to *NH (a back bond)", "note": "Its own record lists a doubt. The bond may stay as a dative one, so this is an addition across it.", "r²SCAN+rVV10": -1.25, "CCSD(T) on a cluster": -1.06, "HSE06-D3(BJ)": -1.19, "rev-vdW-DF2": -1.16, "RPBE": -0.63, "ωB97M-V": -1.11}], "agreement": {"margin": 0.03, "all methods but CCSD(T) on a cluster and RPBE": {"on_each_member's_sign": {"agree": 2, "disagree": 0}, "on_each_pair's_order": {"agree": 0, "disagree": 0, "too_close_to_tell": 1}}, "all methods": {"on_each_member's_sign": {"agree": 2, "disagree": 0}, "on_each_pair's_order": {"agree": 0, "disagree": 0, "too_close_to_tell": 1}}, "HSE06-D3(BJ) against r²SCAN+rVV10": {"on_each_member's_sign": {"agree": 2, "disagree": 0}, "on_each_pair's_order": {"agree": 0, "disagree": 0, "too_close_to_tell": 1}, "mean_difference": 0.06, "mean_absolute_difference_as_percent_of_the_mean_size": 4.8, "mean_absolute_difference_in_changes_between_members_as_percent_of_their_mean_size": null}, "rev-vdW-DF2 against r²SCAN+rVV10": {"on_each_member's_sign": {"agree": 2, "disagree": 0}, "on_each_pair's_order": {"agree": 0, "disagree": 0, "too_close_to_tell": 1}, "mean_difference": 0.085, "mean_absolute_difference_as_percent_of_the_mean_size": 6.9, "mean_absolute_difference_in_changes_between_members_as_percent_of_their_mean_size": null}, "ωB97M-V against r²SCAN+rVV10": {"on_each_member's_sign": {"agree": 2, "disagree": 0}, "on_each_pair's_order": {"agree": 0, "disagree": 0, "too_close_to_tell": 1}, "mean_difference": 0.15, "mean_absolute_difference_as_percent_of_the_mean_size": 12.1, "mean_absolute_difference_in_changes_between_members_as_percent_of_their_mean_size": null}, "CCSD(T) on a cluster against r²SCAN+rVV10": {"on_each_member's_sign": {"agree": 2, "disagree": 0}, "on_each_pair's_order": {"agree": 0, "disagree": 0, "too_close_to_tell": 1}, "mean_difference": 0.2, "mean_absolute_difference_as_percent_of_the_mean_size": 16.1, "mean_absolute_difference_in_changes_between_members_as_percent_of_their_mean_size": null}, "RPBE against r²SCAN+rVV10": {"on_each_member's_sign": {"agree": 2, "disagree": 0}, "on_each_pair's_order": {"agree": 0, "disagree": 0, "too_close_to_tell": 1}, "mean_difference": 0.6, "mean_absolute_difference_as_percent_of_the_mean_size": 48.4, "mean_absolute_difference_in_changes_between_members_as_percent_of_their_mean_size": null}}}, {"quantity": "the reaction energy, in eV", "methods_and_checks": ["Plane-wave PAW DFT on slabs in the DFT code, with no zero-point terms. A learned potential proposed the structures, r²SCAN+rVV10 converged them, and any other method is a single point on those. Where 17 saddles from the same search were set against experiments, mostly for small molecules on silicon and metals, r²SCAN+rVV10's energy from the gas was off by 0.38 eV on average (70% of their mean size), and too low in 16. Against seven measured activation energies of eliminations from silanes, halodisilanes and germanes in the gas, r²SCAN+rVV10 with zero-point terms was off by 0.18 eV on average (8%), and missed our mark on the changes between like reactions (0.28 eV off, or about 100% of their mean size). On those molecules ωB97M-V (7%) and CCSD(T) (5%) met our marks. The highest step of one atom's removal didn't predict the measured activation energies of eight whole etches of Si and SiO₂, and missed our mark. Three of those, all by halogens or their atoms, had a stage for which no path to a stable product was found, and the other five were off by 0.8 eV on average (about 80%). RPBE has no dispersion term, so can put a state that dispersion binds, as it does a large adsorbed molecule, far too high. The methods' agreement is therefore also counted without it. A value “on a cluster” is a hybrid's on the slab, corrected to the named method on a cluster that is cut from it, and so isn't independent of that hybrid's."], "members": [{"member": "to *N (a back bond)", "note": "Its own record lists a doubt. It's to the lowest product found, which is at another bond or site than the path. The path's own is +0.55 eV in r²SCAN+rVV10.", "r²SCAN+rVV10": -0.41, "CCSD(T) on a cluster": -0.22, "HSE06-D3(BJ)": -0.21, "rev-vdW-DF2": -0.27, "RPBE": 0.04, "ωB97M-V": -0.28}, {"member": "to *NH (a back bond)", "note": "Its own record lists a doubt. The bond may stay as a dative one, so this is an addition across it.", "r²SCAN+rVV10": 0.2, "CCSD(T) on a cluster": 0.38, "HSE06-D3(BJ)": 0.38, "rev-vdW-DF2": 0.3, "RPBE": 0.87, "ωB97M-V": 0.33}], "agreement": {"margin": 0.03, "all methods but CCSD(T) on a cluster and RPBE": {"on_each_member's_sign": {"agree": 2, "disagree": 0}, "on_each_pair's_order": {"agree": 1, "disagree": 0}}, "all methods": {"on_each_member's_sign": {"agree": 1, "disagree": 1}, "on_each_pair's_order": {"agree": 1, "disagree": 0}}, "HSE06-D3(BJ) against r²SCAN+rVV10": {"on_each_member's_sign": {"agree": 2, "disagree": 0}, "on_each_pair's_order": {"agree": 1, "disagree": 0}, "mean_difference": 0.19, "mean_absolute_difference_as_percent_of_the_mean_size": 62.3, "mean_absolute_difference_in_changes_between_members_as_percent_of_their_mean_size": 3.3}, "rev-vdW-DF2 against r²SCAN+rVV10": {"on_each_member's_sign": {"agree": 2, "disagree": 0}, "on_each_pair's_order": {"agree": 1, "disagree": 0}, "mean_difference": 0.12, "mean_absolute_difference_as_percent_of_the_mean_size": 39.3, "mean_absolute_difference_in_changes_between_members_as_percent_of_their_mean_size": 6.6}, "ωB97M-V against r²SCAN+rVV10": {"on_each_member's_sign": {"agree": 2, "disagree": 0}, "on_each_pair's_order": {"agree": 1, "disagree": 0}, "mean_difference": 0.13, "mean_absolute_difference_as_percent_of_the_mean_size": 42.6, "mean_absolute_difference_in_changes_between_members_as_percent_of_their_mean_size": 0.0}, "CCSD(T) on a cluster against r²SCAN+rVV10": {"on_each_member's_sign": {"agree": 2, "disagree": 0}, "on_each_pair's_order": {"agree": 1, "disagree": 0}, "mean_difference": 0.185, "mean_absolute_difference_as_percent_of_the_mean_size": 60.7, "mean_absolute_difference_in_changes_between_members_as_percent_of_their_mean_size": 1.6}, "RPBE against r²SCAN+rVV10": {"on_each_member's_sign": {"agree": 1, "disagree": 1}, "on_each_pair's_order": {"agree": 1, "disagree": 0}, "mean_difference": 0.56, "mean_absolute_difference_as_percent_of_the_mean_size": 183.6, "mean_absolute_difference_in_changes_between_members_as_percent_of_their_mean_size": 36.1}}}]}